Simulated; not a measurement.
{"formula": "Ga2SbP", "space_group": "I-42d", "property": "Seebeck coefficient against doping and temperature", "of": {"carriers": "electrons"}, "method": {"name": "Boltzmann equation at a constant relaxation time, on HSE06's bands with spin–orbit coupling, as our own script fitted them to its levels and r²SCAN's", "program": "The DFT code and BoltzTraP2 26.3.1"}, "notes": ["BoltzTraP2 interpolated the bands from 470 k-points that symmetry leaves distinct, and misses further points near the edges by about 2 meV.", "Each mass is that of one parabolic band with as many electrons and the same conductivity or Seebeck coefficient.", "The values without an axis are for grains of all orientations side by side.", "While one sign of carrier conducts, the coefficient depends on how the relaxation time changes with energy, and not on its length. The second set of values has scattering in proportion to the density of states, which in doped crystals missed measurements by more, nearly always falling short, and sometimes had the wrong sign.", "Doping only moves the Fermi level in the static crystal's bands, which is crude at 10²¹ per cm³. Phonon drag and polarons are left out, and whether the crystal can be so doped or so heated isn't calculated.", "The remaining notes are on the crystal's structure and ground state.", "The gap in r²SCAN is typically 20 to 30% too narrow, by our tests.", "With spin–orbit coupling a gap in r²SCAN is usually too narrow, so it needn't be nearer the real one than the gap without."], "caution": "Some of these results are doubtful; see the notes after them.", "structure": {"cell": {"a": 5.795, "c": 11.494}, "sites": [["Ga", "8d", 0.2872, 0.25, 0.125], ["Sb", "4a", 0, 0, 0], ["P", "4b", 0, 0, 0.5]], "relaxed_in": "r²SCAN", "starting_structure": "a calculated one from the Alexandria database"}, "values": {"net_doping_per_cm3": [1e+18, 1e+19, 1e+20, 1e+21], "seebeck_coefficient_microvolt_per_K": {"300 K": [-491, -298, -131, -46], "600 K": [-602, -405, -220, -88], "900 K": [-670, -473, -281, -124]}, "seebeck_coefficient_with_scattering_by_density_of_states_microvolt_per_K": {"300 K": [-410, -223, -77, -21], "600 K": [-519, -323, -143, -42], "900 K": [-584, -387, -198, -65]}, "seebeck_coefficient_by_axis_microvolt_per_K": {"a": {"300 K": [-494, -300, -132, -45], "600 K": [-603, -406, -220, -87], "900 K": [-670, -472, -280, -122]}, "c": {"300 K": [-484, -291, -127, -47], "600 K": [-600, -403, -220, -91], "900 K": [-671, -474, -283, -127]}}, "conductivity_over_relaxation_time_1e18_per_ohm_m_s": {"300 K": [0.14, 1.3, 13, 98], "600 K": [0.12, 1.2, 12, 96], "900 K": [0.11, 1.1, 11, 92]}, "conductivity_over_relaxation_time_by_axis_1e18_per_ohm_m_s": {"a": {"300 K": [0.14, 1.4, 14, 110], "600 K": [0.13, 1.3, 13, 100], "900 K": [0.12, 1.2, 12, 100]}, "c": {"300 K": [0.12, 1.2, 11, 81], "600 K": [0.1, 1.0, 9.6, 79], "900 K": [0.091, 0.91, 8.8, 77]}}, "undoped_seebeck_coefficient_microvolt_per_K": {"900 K": -368}, "undoped_seebeck_coefficient_with_scattering_by_density_of_states_microvolt_per_K": {"900 K": 68}, "undoped_seebeck_coefficient_by_axis_microvolt_per_K": {"a": {"900 K": -426}, "c": {"900 K": -234}}, "undoped_conductivity_over_relaxation_time_1e18_per_ohm_m_s": {"900 K": 0.00085}, "undoped_conductivity_over_relaxation_time_by_axis_1e18_per_ohm_m_s": {"a": {"900 K": 0.00088}, "c": {"900 K": 0.00077}}, "undoped_carriers_of_each_sign_per_cm3": {"900 K": 5000000000000000.0}, "fermi_level_above_the_conduction_band_bottom_eV": {"300 K": [-0.07, -0.01, 0.08, 0.27], "600 K": [-0.22, -0.1, 0.04, 0.26], "900 K": [-0.39, -0.21, -0.02, 0.24]}, "conductivity_mass_in_electron_masses": {"300 K": [0.21, 0.21, 0.22, 0.29], "600 K": [0.23, 0.23, 0.24, 0.29], "900 K": [0.26, 0.26, 0.26, 0.31]}, "seebeck_mass_in_electron_masses": {"300 K": [0.98, 1.0, 1.1, 1.5], "600 K": [1.2, 1.2, 1.2, 1.5], "900 K": [1.3, 1.3, 1.4, 1.6]}, "highest_power_factor_over_relaxation_time_1e10_W_per_m_K2_s": {"300 K": 23, "600 K": 76, "900 K": 140}, "doping_at_that_power_factor_per_cm3": {"300 K": 4e+20, "600 K": 6e+20, "900 K": 9e+20}, "seebeck_coefficient_at_that_power_factor_microvolt_per_K": {"300 K": -75, "600 K": -110, "900 K": -128}, "with_a_coefficient_of_at_least_100_microvolt_per_K": {"highest_power_factor_over_relaxation_time_1e10_W_per_m_K2_s": {"300 K": 23}, "doping_at_that_power_factor_per_cm3": {"300 K": 2e+20}, "seebeck_coefficient_at_that_power_factor_microvolt_per_K": {"300 K": -101}}, "gap_of_these_bands_eV": 1.53}, "ground_state": {"method": "r²SCAN", "program": "dft", "energy_above_hull_meV_per_atom": 37, "magnetic_order": "none"}, "notes_on_the_results": {"notes": ["The bands are r²SCAN's, corrected by a fit to HSE06's own levels at 53 k-points. Near the edges the fit misses a point that is left out of it by about 6 meV, on average.", "The bands have a gap of 1.53 eV, against a gap of 1.13 eV in r²SCAN with spin–orbit coupling.", "Within 0.3 eV of their bottom, the conduction bands have minima at the zone-boundary point k = (0.5, 0.5, 0) (2 valleys, shared by 2 bands), at a point near k = (0, 0, 0.39) (2 valleys, 0.03 eV higher), at Γ (one valley, 0.03 eV higher), at a point near k = (0.17, 0, 1) (4 valleys, 0.15 eV higher) and further off at other points. Here k is in the reciprocal axes of the conventional cell. Valleys with a barrier of under 15 meV between them count as one.", "The undoped values hang on the gap, and the coefficient above all on the assumption that electrons and holes have the same relaxation time. At 900 K the two sets disagree even in its sign, so the bands alone don't settle it. At 900 K they hold only for a perfect crystal, since a real one's defects can outnumber so few carriers. At 300 and 600 K the gap is too wide for the sums to give them.", "The highest power factor is sought among the dopings of 10¹⁷ to 10²¹ per cm³ that give the coefficient the carriers' own sign, and leave the Fermi level within 0.5 eV of the gap. At 300 K its coefficient is under 100 μV/K in size, so the carriers' own conduction of heat would leave a poor thermoelectric."], "on_the_method": {"known_error": "In our only tests with gaps over 1 eV in r²SCAN, on three oxides and TiCoSb, whose gaps reach 2.2 eV, it fell short of all 14 measured coefficients, typically by a third."}}, "run_times": {"this_property": ["r²SCAN+SOC single point with band energies, 6 runs (8 atoms, 75 k-points): from 15 s (bands at 25 k-points) to 44 s (bands at 137 k-points) on 16 vCPUs, summing to 2.9 min.", "r²SCAN+SOC single point with band energies (8 atoms, 75 k-points, bands at 5 k-points): 23 s on 4 vCPUs (AMD EPYC).", "Gaussian-process model of a hybrid's correction to the bands, 3 runs: 2 to 3 s each on 4 vCPUs (AMD EPYC), summing to 8 s.", "HSE06+SOC single point with band energies, 2 runs (8 atoms, 16 k-points, light settings): 3.0 min (bands at 20 k-points) and 4.1 min (bands at 28 k-points) on 16 vCPUs (AMD EPYC).", "BoltzTraP2, band interpolation and Boltzmann transport (8 atoms, 18 bands, 470 irreducible k-points): 18 s on 4 vCPUs (AMD EPYC).", "BoltzTraP2, band interpolation and search for valleys (8 atoms, 18 bands, 470 irreducible k-points): 17 s on 4 vCPUs (AMD EPYC).", "Together these used 2.7 vCPU-hours."]}}